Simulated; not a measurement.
{"formula": "ZrGeTeSe3", "space_group": "Cmc2_1", "property": "spin–orbit splittings at the band edges", "method": {"name": "r²SCAN with spin–orbit coupling", "program": "dft", "known_error": "In our tests on 11 semiconductors with no atom heavier than tellurium, r²SCAN's split-off energies were typically 5% under the measured ones (in Carrier and Wei, arXiv:cond-mat/0403409), while its gaps are usually too narrow, and its spin splittings have had only one test against measurement (Sakano et al., arXiv:1205.3005)."}, "notes": ["The bands, and so the gap, were made self-consistent with spin–orbit coupling, with no atom moved.", "Coordinates of k are in the reciprocal axes of the conventional cell.", "The remaining notes are on the crystal's structure and ground state.", "Without spin–orbit coupling, a narrow gap in r²SCAN+rVV10 of a compound of Sb, Te, Hg or Tl can be too wide as well as too narrow."], "structure": {"cell": {"a": 3.82, "b": 16.163, "c": 10.479}, "sites": [["Zr", "4a", 0, 0.154, 0], ["Ge", "4a", 0, 0.2768, 0.194], ["Te", "4a", 0, 0.1117, 0.7153], ["Se", "4a", 0, 0.2332, 0.4192], ["Se", "4a", 0, 0.3958, 0.6766], ["Se", "4a", 0, 0.4676, 0.4803]], "relaxed_in": "r²SCAN+rVV10", "starting_structure": "a calculated one from the Open Quantum Materials Database"}, "values": {"r²SCAN_gap_without_the_coupling_eV": 0.96, "r²SCAN_gap_with_the_coupling_eV": 0.9, "valence_top_at": "near k = (0.01, 0.98, 0)", "conduction_bottom_at": "near k = (0, 0, 0.46)", "valence_spin_splitting_meV": 5, "valence_spin_splitting_coefficient_α_eV_Å": 0.18, "conduction_spin_splitting_meV": 0}, "ground_state": {"method": "r²SCAN+rVV10", "program": "dft", "energy_above_hull_meV_per_atom": 43, "magnetic_order": "none"}, "notes_on_the_results": {"notes": ["Without the coupling, the valence edge at the zone-boundary point k = (0, 1, 0) has three levels within 530 meV. With it, the second pair of levels there lies 357 meV lower than the first, and the third 717 meV lower. The closest fit to one threefold level has a split-off energy of 414 meV. That doesn't count as a value, since levels so far apart may be unrelated, and fit by chance.", "Without the coupling, the conduction edge isn't a threefold level that lies clear of the other bands, so it gets no split-off energy.", "Spins at the valence edge: the band's two branches lie 4.7 meV apart. The edge lies 0.014 Å⁻¹ from the zone-boundary point k = (0, 1, 0), where time reversal makes them meet, and 1.1 meV higher than the band there. Near that point they part by 2αk, with a linear coefficient α of 0.18 eV Å across [0 0 1] and next to nothing along it. The spins circle round the point at right angles to k, in Rashba's pattern. Their component along any one axis makes up at most 61% of their squared length, with each direction of k weighted by its splitting squared. But the spin–orbit field that splits the branches keeps less to one axis than the spins do, since they follow it more fully along some axes than along others. The field's share, which is the largest α² over the sum of α² along α's three principal axes, is 58%, and counts as the overall share. Rashba's pattern makes up 99% of the spins' squared length, with the same weights.", "Spins at the conduction edge: the band's two branches lie within 1 meV of each other. The edge lies 0.025 Å⁻¹ from the zone-boundary point k = (0, 0, 0.5), where time reversal makes them meet, and 1.7 meV lower than the band there. That is more than the splitting, so the edge has been moved by something else, and no linear coefficient describes it."]}, "run_times": {"this_property": ["r²SCAN single point, 2 runs (12 atoms): 13 s (48 k-points) and 22 s (120 k-points) on 4 vCPUs (AMD EPYC).", "r²SCAN single point with band energies (12 atoms, 80 k-points, bands at 100 k-points): 19 s on 16 vCPUs (AMD EPYC).", "r²SCAN single point with band energies (12 atoms, 80 k-points, bands at 8 k-points): 24 s on 4 vCPUs (AMD EPYC).", "r²SCAN+SOC single point with band energies (12 atoms, 81 k-points, with a search for the band edges over many further k-points): 73 s on 16 vCPUs (AMD EPYC).", "Together these used 28 vCPU-minutes."]}}